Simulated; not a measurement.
{"formula": "Cs2Pb2Te3", "space_group": "C2/c", "property": "orbital make-up of the electronic states", "method": {"name": "r²SCAN+rVV10, with Löwdin's projections of the states", "program": "our DFT code", "known_error": "In our tests on 61 crystals, our DFT code and VASP agreed within 0.05 eV on a centre and 1 point on a share nine times in ten, but another choice of orbitals often changes a share by 10 to 60% of itself, and typically moves a centre by 0.1 eV, or by 0.3 for an early metal's d and 0.7 for a metal's p."}, "notes": ["Our DFT code projects the states on free atoms' orbitals, made orthogonal by Löwdin's method, and our own script averages over energy, so counts and shares are approximate.", "A shell's centre is the mean energy of the middle 80% of its filled states, over all its element's atoms, and its marks are the means around their 10% and 90% points. Its count includes its share of the bonds, so a formally empty shell has one too.", "Energies are from the valence-band top, and states are counted down to −17 eV. A shell may have gaps between its marks, so its centre is a mean and needn't be a level. Weight in a distant band can pull a mark far out, and the centre too.", "The shares of the highest filled and the lowest empty state are means over any states that are degenerate with them. Those within 0.3 eV can differ, since a flatter band nearby can outweigh that state.", "The rest of the states lies in shells that aren't named, such as most elements' outer s, or in no orbital, as between the atoms. Most metals' empty p shells aren't projected on, so their neighbours' counts and shares take in part of that weight.", "The empty d shell of Cs isn't projected on, so the other atoms' shares take in part of that weight.", "These states are calculated without spin–orbit coupling, which would split Cs 5p, Pb 6p and Te 5p, and could mix or swap the make-up of the band edges.", "The remaining notes are on the crystal's structure and ground state.", "The ground state's two gaps alone don't show whether spin–orbit coupling has inverted the bands.", "Without spin–orbit coupling, the gap in r²SCAN+rVV10 of a compound of Pb, Bi or Po can be far wider than the real one, as it is in PbTe and Bi₂Te₃.", "With spin–orbit coupling a gap in r²SCAN+rVV10 is usually too narrow, unless the bands are inverted, so it needn't be nearer the real one than the gap without."], "structure": {"cell": {"a": 14.426, "b": 10.288, "c": 8.373, "beta": 106.09}, "sites": [["Cs", "8f", 0.0907, 0.2019, 0.0437], ["Pb", "8f", 0.173, 0.4248, 0.5562], ["Te", "4e", 0, 0.4919, 0.25], ["Te", "8f", 0.1786, 0.1415, 0.6556]], "relaxed_in": "r²SCAN+rVV10", "starting_structure": "a calculated one from the Open Quantum Materials Database"}, "values": {"filled_shells": {"Cs 5p": {"electrons_per_atom": 6.0, "centre_eV": -8.87, "lower_mark_eV": -9.0, "upper_mark_eV": -8.7}, "Pb 6s": {"electrons_per_atom": 1.9, "centre_eV": -7.83, "lower_mark_eV": -10.5, "upper_mark_eV": -3.0}, "Pb 6p": {"electrons_per_atom": 1.9, "centre_eV": null, "lower_mark_eV": null, "upper_mark_eV": -1.3}, "Te 5s": {"electrons_per_atom": 1.8, "centre_eV": -10.38, "lower_mark_eV": -11.3, "upper_mark_eV": -7.8}, "Te 5p": {"electrons_per_atom": 4.7, "centre_eV": -1.67, "lower_mark_eV": -3.9, "upper_mark_eV": -0.6}}, "shares_within_0.3_eV_of_the_valence_band_top_percent": {"Te 5p": 69, "Pb 6s": 14, "Pb 6p": 13, "Te 5s": 1, "the rest": 4}, "shares_within_0.3_eV_of_the_conduction_band_bottom_percent": {"Pb 6p": 70, "Te 5p": 11, "Te 5s": 7, "Pb 6s": 1, "the rest": 11}, "shares_of_the_highest_filled_state_percent": {"Te 5p": 64, "Pb 6p": 16, "Pb 6s": 15, "Te 5s": 1, "the rest": 3}, "shares_of_the_lowest_empty_state_percent": {"Pb 6p": 70, "Te 5p": 11, "Te 5s": 7, "Pb 6s": 1, "the rest": 11}}, "ground_state": {"method": "r²SCAN+rVV10", "program": "our DFT code", "energy_above_hull_meV_per_atom": 4, "magnetic_order": "none"}, "notes_on_the_results": {"notes": ["Part of Pb 6p lies far down, among the s bands, which pull its lower mark down to −9.5 eV, and can pull its centre too, which comes out at −3.00 eV, so neither is given as a value.", "The highest energy at which Cs 5p holds most of the states is −8.64 eV, and the next band begins 0.10 eV above that."]}, "run_times": {"this_property": ["Our DFT code, r²SCAN+rVV10 single point with density of states (14 atoms, 4×4×4 k-mesh, 7×7×7 k-mesh for the density of states): 32 s on 16 vCPUs (AMD EPYC)."]}}